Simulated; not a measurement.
{"formula": "In2O3", "space_group": "Pnma", "property": "large polarons", "method": {"name": "r²SCAN, by Fröhlich's model and Feynman's solution of it, from the band masses, the Born charges and the vibrations at Γ", "program": "dft", "known_error": "In our tests on six simple semiconductors and halides, the electrons' coupling lay within 20% of the value that follows from measurements in five (listed by Devreese, arXiv:cond-mat/0004497) and was half of it in CuCl (whose measured phonon we took from memory), and holes, edges of d or f bands and compounds of Pb, Bi or Po weren't tested."}, "notes": ["Spin–orbit coupling is left out. Where an edge is made of the levels of In, other than s levels, it can change that carrier's mass severalfold, and the other values change with the mass.", "Masses are in electron masses, at the polar phonons' energy from each band edge, and α is the Fröhlich coupling. The model leaves out short-range forces, which can trap a carrier whatever its α.", "Here k is in the reciprocal vectors of the cell that is given.", "The remaining notes are on the crystal's structure and ground state.", "The gap of an oxide of Zn, Cd, In or tetravalent Sn in r²SCAN is often half the real one."], "caution": "Some of these results are doubtful; see the notes after them.", "structure": {"cell": {"a": 5.733, "b": 3.162, "c": 13.083}, "sites": [["In", "4c", 0.2022, 0.25, 0.1863], ["In", "4c", 0.2607, 0.25, 0.9465], ["O", "4c", 0.0181, 0.25, 0.4078], ["O", "4c", 0.1505, 0.25, 0.7766], ["O", "4c", 0.3802, 0.25, 0.5669]], "relaxed_in": "r²SCAN", "starting_structure": "a calculated one from the Open Quantum Materials Database"}, "values": {"electron_frohlich_coupling": null, "electron_polaron_binding_meV": null, "electron_polaron_mass_m_e": null, "hole_frohlich_coupling": null, "hole_polaron_binding_meV": null, "hole_polaron_mass_m_e": null, "mean_longitudinal_polar_phonon_meV": null}, "ground_state": {"method": "r²SCAN", "program": "dft", "energy_above_hull_meV_per_atom": 223, "magnetic_order": "none"}, "notes_on_the_results": {"notes": ["A vibration at Γ is imaginary, at 133i cm⁻¹, so the crystal would distort. That vibration's kinetic energy is 62% In and 38% O.", "ε∞ is 5.47. What follows is for the undistorted crystal, and leaves out any vibration that stays imaginary with the long wave's own field. By the others, 1/ε∞ − 1/ε₀, as a mean over directions, is 0.153. The longitudinal polar modes that screen most lie between 19 and 78 meV. One mean stands for them only roughly. Of all this, only ε∞ counts as a value.", "Electrons, at Γ: the conductivity mass is 0.15, and α uses ⟨√m⟩² = 0.15. Summed over the polar modes, α is 1.02, and with a mean phonon of 49 meV the length √(ħ/2mω) is 23.1 Å. The polaron is bound by 50.3 meV, and its mass is 0.17. None of these numbers for the electrons counts as a value, since the crystal would distort.", "Holes, at the zone-boundary point k = (0, 0.5, 0): the conductivity mass is 2.0, and α uses ⟨√m⟩² = 2.0, over 2 bands. Summed over the polar modes, α is 3.79, and with a mean phonon of 49 meV the length √(ħ/2mω) is 6.2 Å. The polaron is bound by 196 meV, and its mass is 4.9. The bands' mixing, which is left out, would make the polaron heavier. None of these numbers for the holes counts as a value, since the crystal would distort, and since in r²SCAN another valley at a point near k = (0, 0.07, 0), or a flat stretch of the band, lies within 0.05 eV of their edge, and the model leaves that out.", "With so narrow a calculated gap, ε∞ and a light band's mass can be far off, and the polarons' values with them.", "The remaining notes are on the crystal's structure and ground state.", "The crystal lies 223 meV per atom above another structure of this formula, a measured one (COD 2310009) in space group Ia-3."]}, "run_times": {"this_property": ["r²SCAN DFPT Γ-point phonons, permittivity and Born charges with their ground state (20 atoms, 100 k-points, 448-point k-mesh for the density and further k-points of its own for the field's response): 4.6 min on 16 vCPUs (AMD EPYC).", "r²SCAN single point with band energies, 5 runs (20 atoms, 100 k-points): from 16 s (bands at 29 k-points) to 24 s (bands at 56 k-points) on 4 vCPUs, summing to 1.8 min.", "Together these used 81 vCPU-minutes."]}}